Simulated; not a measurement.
{"formula": "RbLiScF5", "space_group": "C2/c", "property": "electric field gradients and quadrupole couplings", "method": {"name": "r²SCAN", "program": "dft", "known_error": "In our tests on 74 crystals, 83 quadrupole couplings of various elements lay typically 10% from the measured ones, and within 25% four times in five, though small ones can be far off."}, "notes": ["The gradients are for atoms at rest. Vzz is the tensor's principal value of largest size. A coupling is the size of eQVzz/h, for the isotope's tabulated quadrupole moment Q (Stone, IAEA, INDC(NDS)-0833, 2021). A site's number counts its element's sites in the structure's order.", "The remaining notes are on the crystal's structure and ground state.", "The gap of a halide in r²SCAN is typically 25 to 35% too narrow, by our tests."], "caution": "Some of these results are doubtful; see the notes after them.", "structure": {"cell": {"a": 7.265, "b": 9.738, "c": 7.812, "beta": 113.94}, "sites": [["Rb", "4e", 0, 0.3359, 0.25], ["Li", "4e", 0, 0.6908, 0.25], ["Sc", "4a", 0, 0, 0], ["F", "4e", 0, 0.0562, 0.25], ["F", "8f", 0.0855, 0.1911, 0.6007], ["F", "8f", 0.2135, 0.431, 0.9026]], "relaxed_in": "r²SCAN", "starting_structure": "a calculated one from the Alexandria database"}, "values": {"sites": {"Rb": {"Vzz_1e21_V_per_m2": 6.21, "asymmetry": 0.08, "isotope": "87Rb", "quadrupole_coupling_size_MHz": 20.1, "highest_NQR_line_MHz": 10.0}, "Li": {"Vzz_1e21_V_per_m2": -0.019, "asymmetry": 0.9, "isotope": "7Li", "quadrupole_coupling_size_MHz": 0.019, "highest_NQR_line_MHz": 0.011}, "Sc": {"Vzz_1e21_V_per_m2": 2.11, "asymmetry": 0.86, "Vzz_axis": "at 73° to its shortest bond (to F)", "isotope": "45Sc", "quadrupole_coupling_size_MHz": 11.2, "highest_NQR_line_MHz": 2.21}, "F1": {"Vzz_1e21_V_per_m2": 4.78, "asymmetry": 0.17}, "F2": {"Vzz_1e21_V_per_m2": 3.07, "asymmetry": 0.39}, "F3": {"Vzz_1e21_V_per_m2": 3.56, "asymmetry": 0.26}}}, "ground_state": {"method": "r²SCAN", "program": "dft", "energy_above_hull_meV_per_atom": 28, "magnetic_order": "none"}, "notes_on_the_results": {"notes": ["Where the asymmetry is near 1, Vzz's sign and axis say little."]}, "run_times": {"this_property": ["r²SCAN single point with electric field gradients (16 atoms, 180 k-points): 8 s on 16 vCPUs (Intel Xeon)."]}}